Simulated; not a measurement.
{"formula": "Cu2CdGeSe2S2", "space_group": "C2", "property": "point defect", "of": {"defect": "F on Se's site"}, "method": {"name": "HSE06 supercell at one k-point, with the atoms held where r²SCAN left them after a search in PBEsol, and corrected for its size", "program": "VASP 6.6.1, with our DFT code for the band gap and the permittivities, our DFT code for the step to the valence-band top, and pydefect 0.10.1 for the correction", "known_error": "Twenty donors' levels were 0.13 eV from measured ones on average, but the eight deeper than 0.1 eV were 0.3 off and the worst 1.2. Any check of this hybrid's levels against measurement, here or in the notes, used r²SCAN's step from the supercell's highest filled level to the valence-band top. None was repeated with the hybrid's own step, which is used here. That step is calculated in our DFT code, and is taken to be the same in VASP."}, "notes": ["Only the nearest neighbours are listed, so longer bonds may be left out.", "The remaining notes are on the crystal's structure and ground state.", "r²SCAN puts Cu's and Ag's filled d levels too high, so such a compound's gap is typically 0.6 to 1.1 eV too narrow, and can close."], "caution": "Some of these results are doubtful; see the notes after them.", "structure": {"cell": {"a": 12.092, "b": 5.626, "c": 5.64, "beta": 117.02}, "sites": [["Cu", "4c", 0.2505, 0, 0.2798], ["Cd", "2a", 0, 0.4955, 0], ["Ge", "2b", 0, 0.015, 0.5], ["Se", "4c", 0.1381, 0.7775, 0.8663], ["S", "4c", 0.1313, 0.2344, 0.4021]], "relaxed_in": "r²SCAN", "starting_structure": "a calculated one from the Open Quantum Materials Database"}, "values": {"host_band_gap_eV": 1.2, "stable_charges": [1, -1], "transition_levels": [{"charges": "+1/-1", "above_valence_band_eV": 0.98, "below_conduction_band_eV": 0.22}]}, "ground_state": {"method": "r²SCAN", "program": "our DFT code", "energy_above_hull_meV_per_atom": 12, "magnetic_order": "none"}, "notes_on_the_results": {"notes": ["Charges from +1 to −1 were calculated, in a supercell of 48 atoms whose images lie 10.4 Å apart. There, at one mean-value k-point, away from Γ, VASP relaxed eleven defect structures with PBEsol, and then, with r²SCAN, the best at each charge that the defect held. A relaxation stops, often at its first step in the second functional, once it is predicted to gain under 4 meV more in the first or 8 meV in the second, and that gain is counted. One that runs out of steps may have up to 50 meV left. The size correction (after Kumagai and Oba) uses a static permittivity of 11.2 to 11.5 by axis, from our DFT code's perturbation theory with r²SCAN. That functional gives this crystal a direct gap of only 0.44 eV, so the permittivity is a rough one, from a coarse k-mesh that avoids the points of high symmetry.", "VASP then ran HSE06 on three of the defect's structures and on the perfect cell, with the atoms held. Those are the states that were stable in r²SCAN or might become so, and the hybrid hasn't tested any other charge. The valence-band top is the perfect cell's highest level, moved by HSE06's own step from its k-point to the true top, and the gap of 1.2 eV is HSE06's by our DFT code. The step from the perfect cell's highest filled level to the valence-band top is 0.22 eV, by two HSE06 runs in our DFT code on r²SCAN's structures: the perfect supercell at its one k-point, and the crystal's own cell on a k-mesh. Having only one k-point shifts that level, usually downwards through the exact exchange, and counting the step from it cancels that error.", "As the Fermi level rises through the gap, the defect's charge goes from +1 to −1. (+1/−1) lies 0.98 eV above the valence-band top and 0.22 eV below the conduction-band bottom. It takes more than one electron at once (negative U), and there the charge 0 lies 0.21 eV higher by a hydrogen-like estimate.", "Counting from the valence-band top, the study from r²SCAN's energies, in the same gap, has (+1/−1) at 0.92 eV.", "At a charge of +1, it has 1 Ge at 1.82 Å and 1 Cd at 2.67 Å, where Se had 1 Ge at 2.39 Å, 2 Cu at 2.44 Å and 1 Cd at 2.65 Å (of which 2 Cu are now 3.43 to 3.50 Å away), and lies 0.8 Å off the site. At a charge of −1, it has 1 Cd at 2.18 Å and 2 Cu at 2.23 to 2.42 Å, where Se had 1 Ge at 2.39 Å, 2 Cu at 2.44 Å and 1 Cd at 2.65 Å (of which 1 Ge is now 2.87 Å away), and lies 0.9 Å off the site."]}, "run_times": {"this_property": ["Our DFT code, r²SCAN single point (8 atoms, 60 k-points): 11 s on 4 vCPUs (Intel Xeon 6975P-C).", "Our DFT code, HSE06 single point with band energies (8 atoms, 5×5×5 k-mesh, bands at 2 k-points): 2.0 min on 16 vCPUs (AMD EPYC).", "Our DFT code, r²SCAN single point with band energies (8 atoms, 5×5×5 k-mesh, bands at 4 k-points): 14 s on 4 vCPUs (AMD EPYC).", "Our DFT code, r²SCAN DFPT permittivity and Born charges with their ground state (8 atoms, 48 k-points): 1.8 min on 16 vCPUs (AMD EPYC).", "Our DFT code, r²SCAN DFPT Γ-point phonons with their ground state (8 atoms, 48 k-points): 12 min on 16 vCPUs (AMD EPYC).", "pydefect, finite-size charge corrections, 16 runs: 2 to 4 s each on 4 vCPUs, summing to 41 s.", "Our DFT code, HSE06 single point of the perfect supercell for the step to the valence-band top (48 atoms, 1 k-point): 36 s on 16 vCPUs (Intel Xeon).", "Our DFT code, HSE06 single point with band edges for the step to the valence-band top (8 atoms, 125 k-points): 17 s on 16 vCPUs (Intel Xeon).", "Its runs, timed or not, include those on the perfect crystal, and the semilocal search for the defect's structures."]}}